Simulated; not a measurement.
{"formula": "PbZnF6", "space_group": "R-3", "property": "elastic stiffness", "method": {"name": "r²SCAN, from the stresses under strains of about 1% with the atoms relaxed, at 0 K", "program": "dft", "known_error": "In our tests of r²SCAN on semiconductors and insulators without moments, the bulk modulus was typically 6% from the measured one (167 crystals), and the shear modulus 4%, mostly too high (57)."}, "notes": ["The constants are the independent ones, in Voigt's notation, with x along a and y in the plane of a and b.", "The first three moduli are a polycrystal's, as Hill's means of Reuss's and Voigt's bounds, and they give the sound speeds and the Debye temperature. The hydrostatic bulk modulus is a single crystal's, in the limit of zero pressure. The minimum conductivity is Cahill's estimate of what vibrations alone would carry in the same solid fully disordered, at high temperature, and isn't the crystal's.", "An elastically stable crystal can still have unstable vibrations.", "The values leave out spin–orbit coupling.", "The remaining notes are on the crystal's structure and ground state.", "The gap of a halide in r²SCAN is typically 25 to 35% too narrow, by our tests."], "caution": "Some of these results are doubtful; see the notes after them.", "values": {"bulk_modulus_GPa": 25.9, "shear_modulus_GPa": 23.3, "young_modulus_GPa": 53.8, "poisson_ratio": 0.15, "elastically_stable": true, "elastic_constants_GPa": {"C11": 47.1, "C12": -2.7, "C13": 25.8, "C33": 76.8, "C44": 39.0, "C14": -17.4, "C15": -2.6}, "density_g_per_cm3": 5.8, "hydrostatic_bulk_modulus_GPa": 21.9, "bulk_modulus_bounds_GPa": [21.9, 29.9], "shear_modulus_bounds_GPa": [17.9, 28.7], "universal_anisotropy_index": 3.4, "bulk_over_shear_modulus": 1.11, "young_moduli_along_x_y_z_GPa": [30.1, 30.1, 46.8], "linear_compressibilities_along_x_y_z_per_TPa": [24.5, 24.5, -3.46], "longitudinal_sound_speed_km_per_s": 3.13, "transverse_sound_speed_km_per_s": 2.0, "mean_sound_speed_km_per_s": 2.2, "debye_temperature_K": 273, "minimum_lattice_thermal_conductivity_W_per_m_K": 0.69}, "structure": {"cell": {"a": 5.173, "c": 14.321}, "sites": [["Pb", "3a", 0, 0, 0], ["Zn", "3b", 0, 0, 0.5], ["F", "18f", 0.0073, 0.3621, 0.2488]], "relaxed_in": "r²SCAN", "starting_structure": "a measured one from the Crystallography Open Database"}, "ground_state": {"method": "r²SCAN", "program": "dft", "energy_above_hull_meV_per_atom": 0, "magnetic_order": "none"}, "notes_on_the_results": {"notes": ["The crystal is so anisotropic that its polycrystal's moduli are only a rough guide."]}, "run_times": {"this_property": ["r²SCAN relaxation in a fixed cell for the elastic constants, 4 runs (8 atoms, 196 k-points, 4 steps): 8 to 12 s each on 16 vCPUs (AMD EPYC), summing to 39 s.", "r²SCAN relaxation in a fixed cell for the elastic constants (8 atoms, 196 k-points, 2 steps): 11 s on 4 vCPUs (AMD EPYC).", "Together these used 11 vCPU-minutes."]}}